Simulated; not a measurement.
{"formula": "Mg3Ru", "space_group": "Pmmn", "property": "orbital make-up of the electronic states", "method": {"name": "r²SCAN, with Löwdin's projections of the states", "program": "our DFT code", "known_error": "In our tests on 61 crystals, our DFT code and VASP agreed within 0.05 eV on a centre and 1 point on a share nine times in ten, but another choice of orbitals often changes a share by 10 to 60% of itself, and typically moves a centre by 0.1 eV, or by 0.3 for an early metal's d and 0.7 for a metal's p."}, "notes": ["Our DFT code projects the states on free atoms' orbitals, made orthogonal by Löwdin's method, and our own script averages over energy, so counts and shares are approximate.", "A shell's centre is the mean energy of the middle 80% of its filled states, over all its element's atoms, and its marks are the means around their 10% and 90% points. Its count includes its share of the bonds, so a formally empty shell has one too.", "Energies are from the Fermi level, and states are counted down to −12 eV. A shell may have gaps between its marks, so its centre is a mean and needn't be a level. Weight in a distant band can pull a mark far out, and the centre too.", "Densities of states are of both spins, and are converged to about 5%, except beside narrow peaks and in dips. Those at the Fermi level are averaged over about 0.1 eV, so beside a steep edge they take in its tail."], "caution": "Some of these results are doubtful; see the notes after them.", "structure": {"origin_choice": 2, "cell": {"a": 4.645, "b": 5.686, "c": 5.208}, "sites": [["Mg", "2a", 0.25, 0.25, 0.1313], ["Mg", "4e", 0.25, 0.5008, 0.6614], ["Ru", "2b", 0.25, 0.75, 0.1591]], "relaxed_in": "r²SCAN", "starting_structure": "a calculated one from the Open Quantum Materials Database"}, "values": {"filled_shells": {"Ru 4d": {"electrons_per_atom": 8.2, "centre_eV": -1.45, "lower_mark_eV": -2.8, "upper_mark_eV": -0.6}}, "states_at_the_fermi_level_per_eV_per_atom": 0.35, "mean_states_per_eV_per_atom_in_ranges_from_the_fermi_level": {"−1.5 to 0 eV": 0.98, "−0.3 to 0 eV": 0.36, "0 to 0.3 eV": 0.36, "0 to 1.5 eV": 0.39}, "shares_at_the_fermi_level_percent": {"Ru 4d": 46, "the rest": 54}, "states_at_the_fermi_level_per_eV_per_atom_of_its_element": {"Ru 4d": 0.64}}, "ground_state": {"method": "r²SCAN", "program": "our DFT code", "energy_above_hull_meV_per_atom": 86, "magnetic_order": "none"}, "notes_on_the_results": {"notes": ["Within 1.5 eV of the Fermi level the density of states, per eV and atom and averaged over about 0.1 eV, is highest (1.89) at −1.05 eV. It stays above half of that from −1.83 to −0.58 eV, which reaches beyond those 1.5 eV. Within 1.5 eV of the Fermi level it is lowest (0.33) at −0.05 eV.", "The rest of the states lies in shells that aren't named, such as most elements' outer s, or in no orbital, as between the atoms. At the Fermi level it is so large that the named shells are a poor description. Most metals' empty p shells aren't projected on, so their neighbours' counts and shares take in part of that weight."]}, "run_times": {"this_property": ["Our DFT code, r²SCAN single point with density of states (8 atoms, 336 k-points, 2,184-point k-mesh for the density of states): 15 s on 16 vCPUs (AMD EPYC)."]}}